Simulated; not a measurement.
{"formula": "YIrAl", "space_group": "Pnma", "property": "shifts of the vibrations at Γ with pressure", "method": {"name": "harmonic modes at Γ, from force constants by perturbation theory in r²SCAN, in cells with 2% less and more volume, with the shape and atoms relaxed", "program": "The DFT code, with our own scripts for the modes and their slopes", "known_error": "In our only test on a metal, Sb, the slope was nearly twice the measured one, while in 14 insulators without moments, half of 62 measured slopes, all under 10 cm⁻¹ per GPa, were met within 0.4."}, "notes": ["A Grüneisen parameter is −d ln ν/d ln V, and a slope is that times the frequency over the bulk modulus, both at zero pressure and 0 K.", "In our tests, two codes' Grüneisen parameters differed by up to 0.15 for lines above 170 cm⁻¹, and mostly by up to 0.4 for those from 90 to 150, and none under 90 was compared. For a line near 90 cm⁻¹ that pressure softens fast, they were −5.9 and −4.4.", "In our tests on 20 non-magnetic metals in r²SCAN, 1.5 times the k-points along each axis changed the highest line's Grüneisen parameter by 3% or less in 18, and by 10 and 14% in the other two.", "The k-points can move a metal's low modes far: in our tests a denser mesh raised one by half in one metal, and made a large imaginary one real in another.", "The values leave out spin–orbit coupling."], "caution": "Some of these results are doubtful; see the notes after them.", "structure": {"cell": {"a": 6.872, "b": 4.218, "c": 7.904}, "sites": [["Y", "4c", 0.0313, 0.25, 0.1794], ["Ir", "4c", 0.27, 0.25, 0.8794], ["Al", "4c", 0.1386, 0.25, 0.5603]], "relaxed_in": "r²SCAN", "starting_structure": "a calculated one from the Materials Cloud three-dimensional crystals database, as copied in the data set Massive Atomic Diversity"}, "values": {"highest_mode_slope_cm-1_per_GPa": 4.1, "highest_mode_gruneisen_parameter": 1.75, "least_gruneisen_parameter_of_modes_from_50_cm-1": 1.2, "modes": [{"frequency_cm-1": 64, "symmetry": "Ag", "allowed_in": "Raman", "gruneisen_parameter": 1.2, "slope_cm-1_per_GPa": 0.6, "kinetic_energy_and_motion": "Ir 88%"}, {"frequency_cm-1": 81, "symmetry": "B1u", "allowed_in": "infrared", "gruneisen_parameter": 1.2, "slope_cm-1_per_GPa": 0.8, "kinetic_energy_and_motion": "Ir 87%"}, {"frequency_cm-1": 91, "symmetry": "Au", "allowed_in": "neither Raman nor infrared", "gruneisen_parameter": 1.9, "slope_cm-1_per_GPa": 1.4, "kinetic_energy_and_motion": "Ir 98%"}, {"frequency_cm-1": 94, "symmetry": "B3g", "allowed_in": "Raman", "gruneisen_parameter": 1.9, "slope_cm-1_per_GPa": 1.4, "kinetic_energy_and_motion": "Ir 97%"}, {"frequency_cm-1": 94, "symmetry": "Ag", "allowed_in": "Raman", "gruneisen_parameter": 1.3, "slope_cm-1_per_GPa": 0.9, "kinetic_energy_and_motion": "Ir 67%, Y 31%"}, {"frequency_cm-1": 103, "symmetry": "B1g", "allowed_in": "Raman", "gruneisen_parameter": 1.4, "slope_cm-1_per_GPa": 1.1, "kinetic_energy_and_motion": "Ir 95%"}, {"frequency_cm-1": 111, "symmetry": "B3u", "allowed_in": "infrared", "gruneisen_parameter": 1.6, "slope_cm-1_per_GPa": 1.4, "kinetic_energy_and_motion": "Ir 61%, Y 38%"}, {"frequency_cm-1": 113, "symmetry": "B2g", "allowed_in": "Raman", "gruneisen_parameter": 1.7, "slope_cm-1_per_GPa": 1.5, "kinetic_energy_and_motion": "Ir 98%"}, {"frequency_cm-1": 121, "symmetry": "B3u", "allowed_in": "infrared", "gruneisen_parameter": 2.4, "slope_cm-1_per_GPa": 2.2, "kinetic_energy_and_motion": "Y 71%, Ir 23%"}, {"frequency_cm-1": 122, "symmetry": "Au", "allowed_in": "neither Raman nor infrared", "gruneisen_parameter": 2.0, "slope_cm-1_per_GPa": 1.9, "kinetic_energy_and_motion": "Y 100%"}, {"frequency_cm-1": 126, "symmetry": "B1u", "allowed_in": "infrared", "gruneisen_parameter": 2.6, "slope_cm-1_per_GPa": 2.5, "kinetic_energy_and_motion": "Y 58%, Ir 38%"}, {"frequency_cm-1": 127, "symmetry": "B2g", "allowed_in": "Raman", "gruneisen_parameter": 1.3, "slope_cm-1_per_GPa": 1.3, "kinetic_energy_and_motion": "Ir 95%"}, {"frequency_cm-1": 130, "symmetry": "Ag", "allowed_in": "Raman", "gruneisen_parameter": 2.4, "slope_cm-1_per_GPa": 2.4, "kinetic_energy_and_motion": "Y 65%, Ir 34%"}, {"frequency_cm-1": 132, "symmetry": "B2u", "allowed_in": "infrared", "gruneisen_parameter": 2.8, "slope_cm-1_per_GPa": 2.8, "kinetic_energy_and_motion": "Y 63%, Ir 35%"}, {"frequency_cm-1": 135, "symmetry": "B1g", "allowed_in": "Raman", "gruneisen_parameter": 2.2, "slope_cm-1_per_GPa": 2.3, "kinetic_energy_and_motion": "Y 91%"}, {"frequency_cm-1": 139, "symmetry": "B3u", "allowed_in": "infrared", "gruneisen_parameter": 2.4, "slope_cm-1_per_GPa": 2.6, "kinetic_energy_and_motion": "Y 51%, Ir 48%"}, {"frequency_cm-1": 153, "symmetry": "B2g", "allowed_in": "Raman", "gruneisen_parameter": 2.0, "slope_cm-1_per_GPa": 2.3, "kinetic_energy_and_motion": "Y 89%"}, {"frequency_cm-1": 158, "symmetry": "B3g", "allowed_in": "Raman", "gruneisen_parameter": 1.6, "slope_cm-1_per_GPa": 1.9, "kinetic_energy_and_motion": "Y 99%"}, {"frequency_cm-1": 163, "symmetry": "Ag", "allowed_in": "Raman", "gruneisen_parameter": 1.8, "slope_cm-1_per_GPa": 2.2, "kinetic_energy_and_motion": "Y 87%"}, {"frequency_cm-1": 164, "symmetry": "B1u", "allowed_in": "infrared", "gruneisen_parameter": 2.0, "slope_cm-1_per_GPa": 2.5, "kinetic_energy_and_motion": "Y 87%"}, {"frequency_cm-1": 179, "symmetry": "B2g", "allowed_in": "Raman", "gruneisen_parameter": 1.43, "slope_cm-1_per_GPa": 2.0, "kinetic_energy_and_motion": "Y 96%"}, {"frequency_cm-1": 243, "symmetry": "Au", "allowed_in": "neither Raman nor infrared", "gruneisen_parameter": 1.77, "slope_cm-1_per_GPa": 3.3, "kinetic_energy_and_motion": "Al 98%"}, {"frequency_cm-1": 252, "symmetry": "B1u", "allowed_in": "infrared", "gruneisen_parameter": 1.85, "slope_cm-1_per_GPa": 3.6, "kinetic_energy_and_motion": "Al 90%"}, {"frequency_cm-1": 254, "symmetry": "B2u", "allowed_in": "infrared", "gruneisen_parameter": 1.77, "slope_cm-1_per_GPa": 3.5, "kinetic_energy_and_motion": "Al 89%"}, {"frequency_cm-1": 259, "symmetry": "B3u", "allowed_in": "infrared", "gruneisen_parameter": 1.67, "slope_cm-1_per_GPa": 3.3, "kinetic_energy_and_motion": "Al 92%"}, {"frequency_cm-1": 273, "symmetry": "B1g", "allowed_in": "Raman", "gruneisen_parameter": 1.69, "slope_cm-1_per_GPa": 3.6, "kinetic_energy_and_motion": "Al 95%"}, {"frequency_cm-1": 277, "symmetry": "B3g", "allowed_in": "Raman", "gruneisen_parameter": 1.73, "slope_cm-1_per_GPa": 3.7, "kinetic_energy_and_motion": "Al 97%"}, {"frequency_cm-1": 280, "symmetry": "Ag", "allowed_in": "Raman", "gruneisen_parameter": 1.97, "slope_cm-1_per_GPa": 4.3, "kinetic_energy_and_motion": "Al 96%"}, {"frequency_cm-1": 285, "symmetry": "B2g", "allowed_in": "Raman", "gruneisen_parameter": 1.51, "slope_cm-1_per_GPa": 3.3, "kinetic_energy_and_motion": "Al 96%"}, {"frequency_cm-1": 290, "symmetry": "Ag", "allowed_in": "Raman", "gruneisen_parameter": 1.58, "slope_cm-1_per_GPa": 3.5, "kinetic_energy_and_motion": "Al 93%"}, {"frequency_cm-1": 295, "symmetry": "B2g", "allowed_in": "Raman", "gruneisen_parameter": 1.86, "slope_cm-1_per_GPa": 4.2, "kinetic_energy_and_motion": "Al 94%"}, {"frequency_cm-1": 296, "symmetry": "B1u", "allowed_in": "infrared", "gruneisen_parameter": 1.82, "slope_cm-1_per_GPa": 4.2, "kinetic_energy_and_motion": "Al 88%"}, {"frequency_cm-1": 301, "symmetry": "B3u", "allowed_in": "infrared", "gruneisen_parameter": 1.75, "slope_cm-1_per_GPa": 4.1, "kinetic_energy_and_motion": "Al 92%"}], "bulk_modulus_GPa": 129, "percent_change_of_axes_for_1_percent_of_volume": {"a": 0.37, "b": 0.28, "c": 0.34}}, "ground_state": {"method": "r²SCAN", "program": "dft", "energy_above_hull_meV_per_atom": 0, "magnetic_order": "none"}, "notes_on_the_results": {"notes": ["If it's really a metal, free electrons largely hide the infrared lines.", "A separate calculation of its harmonic spectrum, by frozen waves, found no imaginary mode at its own wavevectors."]}, "run_times": {"this_property": ["r²SCAN relaxation in a fixed cell, 8 runs (12 atoms, 400 k-points): from 11 s (1 step) to 39 s (4 steps) on 16 vCPUs (AMD EPYC), summing to 2.6 min.", "r²SCAN DFPT Γ-point phonons with their ground state, 3 runs (12 atoms, 400 k-points): 10 to 12 min each on 16 vCPUs (AMD EPYC), summing to 34 min.", "Together these used 9.7 vCPU-hours."]}}